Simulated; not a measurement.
{"formula": "LaFeO4", "space_group": "I4_1/amd", "property": "relaxed structure and formation energy", "method": {"name": "r²SCAN+U (U = 2.5 eV on Fe)", "program": "dft", "known_error": "On oxides and halides with a U in our tests, it missed measured formation enthalpies by 0.03 eV per atom and volumes by 1% on average. Its competing phases and elements may have used any of our builds. Put on one zero, their energies agreed within 0.13 meV per atom in nine of ten, but about one magnetic run in fifty ended in another state."}, "notes": ["A learned potential took the relaxation's first steps, and DFT finished it. No distortion of lower symmetry was looked for, except any that an order of spins or orbitals brings, so the crystal may be unstable against one.", "The hull is built from a list of measured and predicted phases of these elements, in the same method. Most of those were relaxed by a learned potential and then loosely by DFT, which in a few left the potential's cell as it was.", "The energies of the metals with a U, and of O₂, F₂ and Cl₂, each have a shift that is fitted to measured formation enthalpies.", "The formation energy is relative to double hcp La, Fe's fitted energy and O₂'s fitted energy.", "Our list of phases has no other structure of this formula, so none was compared.", "In our tests on oxides, the gap in r²SCAN with a U missed measured ones by 0.5 eV on average, and was about as often too wide as too narrow.", "r²SCAN+U can choose the wrong magnetic order, or give one to a crystal that really has none."], "caution": "Some of these results are doubtful; see the notes after them.", "values": {"formation_energy_eV_per_atom": -2.17, "energy_above_hull_meV_per_atom": 204, "band_gap_eV": 0.46, "gap_is_direct": false, "least_direct_gap_eV": 0.77, "density_g_per_cm3": 4.76, "volume_Å3_per_atom": 15.03, "magnetic_order": "ferromagnetic", "kind_of_order_is_decided_in_this_method": false, "net_moment_μB_per_formula_unit": 3.0, "dimensions_of_bonding": 3, "is_polar": false, "nearest_neighbours_Å": {"Fe–O": 1.71, "La–O": 2.48}, "neighbours": {"La": "8 O (4 at 2.48 and 4 at 2.49 Å)", "Fe": "4 O at 1.71 Å [FeO₄ tetrahedron, angles 95 to 117°]", "O": "1 Fe at 1.71 Å and 2 La at 2.48 and 2.49 Å"}, "shortest_distances_of_other_pairs_Å": {"La–Fe": 3.31}, "lowest_mixture_of_other_formulas": [{"formula": "LaFeO3", "space_group": "Pnma", "share_of_atoms": 0.833, "formation_energy_eV_per_atom": -2.848, "structure_is_from": "the Materials Project"}, {"formula": "O2", "share_of_atoms": 0.167}], "energy_above_that_mixture_meV_per_atom": 204}, "structure": {"origin_choice": 2, "cell": {"a": 7.383, "c": 6.618}, "sites": [["La", "4a", 0, 0.75, 0.125], ["Fe", "4b", 0, 0.25, 0.375], ["O", "16h", 0, 0.0792, 0.1995]], "relaxed_in": "r²SCAN+U (U = 2.5 eV on Fe)", "before_relaxation": {"source": "a calculated one from the Alexandria database", "space_group": "I4_1/amd", "origin_choice": 2, "cell": {"a": 7.459, "c": 6.646}, "sites": [["La", "4a", 0, 0.75, 0.125], ["Fe", "4b", 0, 0.25, 0.375], ["O", "16h", 0, 0.0778, 0.1968]]}}, "notes_on_the_results": {"notes": ["Through its 8 O, La shares edges with 4 La and 2 Fe, and corners with 4 Fe. Through its 4 O, Fe shares edges with 2 La, and corners with 4 La.", "The magnetic order is undecided, since the lowest states are too close to rank with confidence.", "The gap depends on the order: in r²SCAN+U and on the same k-points, another state, with opposed spins and no net moment, has a gap that is 0.37 eV wider.", "Occupations of the d shells' natural orbitals, out of 1 for each spin, with U = 2.5 eV on Fe: Fe, majority 0.99 × 3, 0.65 × 2 and minority 0.41 × 2, 0.32, 0.27, 0.26.", "The electrons with a U may settle in several states, and this is the lowest that a search found in this cell.", "The band gap is indirect, from Γ to the zone-boundary point k = (0.5, 0.5, 0.5). Both edges of the gap belong to the majority spin. The least direct gap within one spin lies at a point near k = (0.48, 0.04, 0). Here k is in the reciprocal axes of the conventional cell."]}, "run_times": {"relaxation_and_ground_state": ["The learned potential PET-OMat, first guess at the structure, which DFT may not use (12 atoms): 10 s on 4 vCPUs (AMD EPYC).", "r²SCAN+U single point, 23 runs: from 6 s (12 atoms, 5×5×5 k-mesh, light settings) to 23 s (24 atoms, 48 k-points, spin-polarised, light settings) on 4 vCPUs (AMD EPYC), summing to 4.8 min.", "r²SCAN+U single point, 8 runs (spin-polarised): from 11 s (24 atoms, 64 k-points, light settings) to 40 s (48 atoms, 48 k-points, light settings) on 16 vCPUs (AMD EPYC), summing to 2.3 min.", "r²SCAN+U search for the lowest filling of the orbitals, 3 runs (12 atoms, 3×3×3 k-mesh, spin-polarised, light settings): 9 to 11 s each on 4 vCPUs (AMD EPYC), summing to 29 s.", "r²SCAN+U relaxation, 2 runs (spin-polarised): 14 s (12 atoms, 5×5×5 k-mesh, 6 steps) and 21 s (24 atoms, 63 k-points, 4 steps) on 16 vCPUs (AMD EPYC).", "r²SCAN+U single point with band energies, 2 runs (12 atoms, 6×6×6 k-mesh, spin-polarised): 10 s (bands at 25 k-points) and 15 s (bands at 96 k-points) on 16 vCPUs (AMD EPYC).", "r²SCAN+U single point with band energies (12 atoms, 6×6×6 k-mesh, bands at 10 k-points, spin-polarised): 17 s on 4 vCPUs (AMD EPYC).", "Together these used 76 vCPU-minutes."]}}